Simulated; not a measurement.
{"material": "C2/m NbTe₂(20-1) on P2₁/m Ir₄Si₅(100)", "family": "joints between two conductors", "design": {"substrate": "Ir4Si5", "film": "NbTe2", "fit": 1}, "method": "One abrupt interface between two stoichiometric slabs in vacuum, at 0 K, with the film strained to the substrate. Indices are on the axes of each space group's standard setting. Each crystal was relaxed beforehand in r²SCAN+rVV10 in VASP. The learned potential PET-MAD ranked its faces and endings, and with D3 chose the arrangement, and but for magnetic metals and some other magnets set the film's thinning and inner displacements and each slab's far face, which DFT holds as they are. r²SCAN+rVV10 in our DFT code (PAW, 480 eV, dipole correction) relaxed up to 6 Å on each side of the interface, and the same atoms of each slab alone, for up to three pairs of endings. The values are those of the pair with the highest work of separation less the cost of its two cuts, which is the potential's less what the bare slabs gain in DFT.", "check_against_measurements": {"summary": "The works were compared with published values for 30 pairs. The 6 pairs of solid elements, whose values rest on estimated surface energies, were 0.27 J/m² off (root mean square), but the 24 of a metal on a carbide, nitride or boride, mostly measured as liquid drops and then raised by 28% (the median by which the solid metals' calculated surface energies exceed their liquids' measured surface tensions), were 1.3 J/m² too high on average, and their differences hardly beat predicting none (1.15 against 1.26 J/m²). The work functions of 41 faces, nearly all of elements, were 0.31 eV off, and 0.11 eV too low on average. Works between other compounds, and the distance, are unchecked. About a fifth of the library was added after this comparison: most of its magnets, ordered alloys and semimetals, every crystal of over 24 atoms, and those with Pr, Nd or a noble gas.", "properties": {"work of separation": {"bar": "missed, with an error in a change of 1.18 J/m², against a bar of 0.45 and 1.44 for predicting no change", "least_change_taken_as_resolved": "1.45 J/m²"}, "contact potential": {"bar": "missed, with an error in a change of 0.41 eV, against a bar of 0.30 and 0.82 for predicting no change", "least_change_taken_as_resolved": "0.45 eV"}}}, "warnings": ["Nothing tests how far the two crystals would react in time, or whether this interface could be grown. Other faces, endings or oxygen contents can give very different values."], "caution": "Some of these results are doubtful; see the notes after them.", "substrate": {"formula": "Ir4Si5", "space_group": "P2_1/m", "lattice_lengths_A": [5.893, 3.611, 12.346], "face": "(100)", "cells_in_the_ending": 1, "outer_planes_before_relaxing": "Si, IrSi at 0.8 Å, Ir at 1.4 Å, Ir₂ at 1.9 Å", "on_the_relaxed_bare_face": "each element's outermost atom lies at a depth of 0.0 Å for Si and 0.4 Å for Ir", "bare_work_function_eV": 4.7}, "film": {"formula": "NbTe2", "space_group": "C2/m", "lattice_lengths_A": [14.805, 3.678, 9.427], "face": "(20-1)", "cells_in_the_ending": 1, "outer_planes_before_relaxing": "Te₂, Te at 0.6 Å, Nb₃ at 2.0 Å", "on_the_relaxed_bare_face": "each element's outermost atom lies at a depth of 0.0 Å for Te and 2.0 Å for Nb", "note": "The lattice lengths are the unstrained crystal's, and the bare levels the strained film's.", "bare_work_function_eV": 5.02}, "fit": "4 cells of NbTe₂(20-1) on 3 of Ir₄Si₅(100), with [1-32] along [010], in 133.8 Å² and 180 atoms; the film is strained by −2.6% and −4.2% in the plane and +3.2% along its normal", "values": {"work_of_separation_J_per_m2": 1.21, "shortest_distance_across_A": 2.57, "contact_potential_eV": 0.33}, "standard_errors": {}, "definitions": {"work_of_separation_J_per_m2": "The energy to part the interface into two relaxed slabs, with the film still strained.", "shortest_distance_across_A": "The shortest distance between an atom of the substrate and one of the film.", "contact_potential_eV": "The film's work function less the substrate's, on the bare faces that join."}, "search": ["the learned potential PET-MAD, with D3's dispersion, relaxed 32 placings, and has a work of separation of 1.26 J/m² for this one", "Ir₄Si₅ ends, before relaxing and in one cell of its face, in Si, IrSi at 0.8 Å, Ir at 1.4 Å, Ir₂ at 1.9 Å", "NbTe₂ ends, before relaxing and in one cell of its face, in Te₂, Te at 0.6 Å, Nb₃ at 2.0 Å"], "other_endings": [], "bonding": "shortest distance across 2.57 Å (Te–Si, the film's atom first); contacts within 1.17 times their covalent radii and 0.7 Å of both atoms' shortest: Te–Si 4.5 per nm² at 2.57–2.66 Å, Te–Ir 4.5 per nm² at 2.59–3.19 Å", "structure": {"cell_A": [[-10.834, 0.0, 0.0], [-3.611, -12.346, 0.0], [0.0, 0.0, 38.4]], "symbols": "Si Ir Si Ir Ir Ir Si Si Si Si Si Si Ir Ir Ir Si Ir Si Si Ir Si Ir Ir Ir Si Si Si Si Si Si Ir Ir Ir Si Ir Si Si Ir Si Ir Ir Ir Si Si Si Si Si Si Ir Ir Ir Si Ir Si Si Ir Si Ir Ir Ir Si Si Si Si Si Si Ir Ir Ir Si Ir Si Si Ir Si Ir Ir Ir Si Si Si Si Si Si Ir Ir Ir Si Ir Si Si Ir Si Ir Ir Ir Si Si Si Si Si Si Ir Ir Ir Si Ir Si Te Te Te Nb Nb Nb Te Te Te Te Te Te Nb Nb Nb Te Te Te Te Te Te Nb Nb Nb Te Te Te Te Te Te Nb Nb Nb Te Te Te Te Te Te Nb Nb Nb Te Te Te Te Te Te Nb Nb Nb Te Te Te Te Te Te Nb Nb Nb Te Te Te Te Te Te Nb Nb Nb Te Te Te", "substrate_atoms": 108, "positions_from_the_learned_potential_A": [[-9.93, -8.64, 7.17], [-8.13, -7.08, 7.61], [-9.93, -3.2, 7.78], [-8.12, -9.91, 8.44], [-8.13, -1.61, 8.67], [-8.13, -4.43, 8.57], [-9.93, -6.13, 8.9], [-8.13, -7.98, 9.7], [-8.13, -11.81, 9.83], [-9.93, -9.88, 10.01], [-9.93, -1.22, 10.03], [-8.13, -3.13, 10.63], [-9.93, -4.84, 10.94], [-9.93, -7.65, 11.07], [-9.93, -11.75, 11.57], [-8.13, -5.95, 12.09], [-9.93, -2.27, 12.11], [-9.93, -9.54, 12.57], [-8.13, -0.74, 12.85], [-8.12, -8.03, 13.39], [-9.93, -4.36, 13.38], [-8.14, -10.88, 13.92], [-8.12, -2.65, 14.34], [-8.09, -5.46, 14.49], [-9.93, -7.21, 14.84], [-8.12, -9.07, 15.5], [-8.13, -0.45, 15.39], [-9.94, -10.84, 15.65], [-9.92, -2.39, 15.7], [-8.07, -4.27, 16.6], [-9.93, -5.87, 16.78], [-9.94, -8.7, 16.87], [-9.91, -0.45, 16.97], [-8.07, -6.94, 17.69], [-9.93, -3.22, 17.85], [-8.13, -1.63, 18.35], [-6.32, -8.64, 7.17], [-4.52, -7.08, 7.61], [-6.32, -3.2, 7.78], [-4.51, -9.91, 8.44], [-4.51, -1.61, 8.67], [-4.52, -4.43, 8.57], [-6.32, -6.13, 8.9], [-4.51, -7.98, 9.7], [-4.51, -11.81, 9.83], [-6.32, -9.88, 10.01], [-6.32, -1.22, 10.03], [-4.52, -3.13, 10.63], [-6.32, -4.84, 10.94], [-6.32, -7.65, 11.07], [-6.32, -11.75, 11.57], [-4.51, -5.95, 12.09], [-6.32, -2.27, 12.11], [-6.32, -9.54, 12.57], [-4.52, -0.73, 12.86], [-4.52, -8.03, 13.4], [-6.32, -4.35, 13.34], [-4.52, -10.88, 13.92], [-4.53, -2.63, 14.36], [-4.52, -5.44, 14.44], [-6.3, -7.23, 14.89], [-4.51, -9.08, 15.52], [-4.53, -0.43, 15.43], [-6.32, -10.85, 15.64], [-6.35, -2.34, 15.73], [-4.52, -4.09, 16.47], [-6.15, -5.9, 16.86], [-6.32, -8.73, 16.92], [-6.35, -0.42, 17.0], [-4.51, -7.15, 18.0], [-6.31, -3.21, 17.89], [-4.52, -1.58, 18.31], [-2.71, -8.64, 7.17], [-11.74, -7.08, 7.61], [-2.71, -3.2, 7.78], [-11.74, -9.91, 8.44], [-0.9, -1.61, 8.67], [-11.74, -4.43, 8.57], [-2.71, -6.13, 8.9], [-11.74, -7.98, 9.7], [-11.74, -11.81, 9.83], [-13.54, -9.88, 10.01], [-2.71, -1.22, 10.03], [-11.74, -3.13, 10.63], [-2.71, -4.84, 10.94], [-2.71, -7.65, 11.07], [-13.55, -11.75, 11.57], [-11.74, -5.95, 12.09], [-2.71, -2.27, 12.11], [-13.54, -9.54, 12.57], [-0.9, -0.73, 12.86], [-11.75, -8.03, 13.39], [-2.71, -4.35, 13.34], [-11.74, -10.89, 13.91], [-0.9, -2.64, 14.34], [-11.78, -5.46, 14.49], [-2.73, -7.23, 14.89], [-11.75, -9.07, 15.49], [-0.89, -0.45, 15.41], [-13.54, -10.86, 15.65], [-2.7, -2.33, 15.69], [-11.79, -4.26, 16.58], [-2.87, -5.9, 16.85], [-2.71, -8.73, 16.92], [-2.71, -0.43, 16.98], [-11.79, -6.94, 17.7], [-2.72, -3.2, 17.85], [-0.9, -1.61, 18.29], [-8.13, -9.09, 31.23], [-6.42, -6.06, 31.19], [-2.73, -6.02, 30.78], [-9.58, -7.87, 29.26], [-6.35, -8.08, 29.21], [-4.92, -5.21, 29.16], [-2.75, -3.98, 27.68], [-8.06, -7.02, 27.24], [-4.58, -7.09, 27.2], [-2.68, -6.15, 23.99], [-8.2, -9.11, 24.06], [-6.31, -6.08, 23.81], [-4.35, -4.74, 22.27], [-2.67, -2.29, 22.41], [-6.6, -8.31, 22.0], [-4.52, -7.06, 20.61], [-2.68, -3.97, 20.31], [-8.17, -6.95, 20.29], [-9.93, -6.0, 31.23], [-8.22, -2.97, 31.19], [-4.54, -2.93, 30.78], [-11.39, -4.78, 29.26], [-8.16, -5.0, 29.21], [-6.72, -2.13, 29.16], [-4.55, -0.89, 27.68], [-9.87, -3.93, 27.24], [-6.38, -4.0, 27.2], [-4.44, -2.9, 24.43], [-9.96, -6.13, 24.05], [-8.16, -2.97, 24.23], [-6.2, -2.35, 22.44], [-8.21, -10.64, 21.78], [-8.31, -4.96, 22.21], [-6.3, -4.04, 20.39], [-4.5, -0.88, 20.8], [-9.97, -3.95, 20.32], [-6.32, -12.17, 31.23], [-4.61, -9.14, 31.19], [-11.76, -9.1, 30.78], [-7.78, -10.95, 29.26], [-4.54, -11.17, 29.21], [-3.11, -8.3, 29.16], [-11.77, -7.07, 27.68], [-6.26, -10.1, 27.24], [-13.6, -10.17, 27.2], [-11.66, -9.13, 24.06], [-6.3, -11.99, 23.47], [-4.53, -8.99, 23.85], [-2.44, -8.28, 22.03], [-11.73, -4.96, 22.23], [-4.52, -10.54, 21.67], [-13.48, -10.06, 19.69], [-11.72, -6.95, 20.29], [-6.38, -10.07, 19.65], [-0.91, -2.91, 31.23], [-13.64, -12.23, 31.19], [-9.96, -12.19, 30.78], [-2.36, -1.7, 29.26], [-9.96, -1.91, 29.21], [-12.14, -11.39, 29.16], [-9.97, -10.15, 27.68], [-0.84, -0.84, 27.24], [-8.19, -0.91, 27.2], [-9.91, -12.08, 23.58], [-0.94, -3.02, 24.38], [-13.59, -12.01, 23.46], [-11.65, -10.65, 21.79], [-9.93, -8.13, 22.02], [-10.08, -2.3, 22.41], [-8.12, -0.94, 20.87], [-9.94, -10.08, 19.67], [-0.92, -0.83, 20.76]], "relaxed_positions_A": [[-9.93, -8.64, 7.17], [-8.13, -7.08, 7.61], [-9.93, -3.2, 7.78], [-8.12, -9.91, 8.44], [-8.13, -1.61, 8.67], [-8.13, -4.43, 8.57], [-9.93, -6.13, 8.9], [-8.13, -7.98, 9.7], [-8.13, -11.81, 9.83], [-9.93, -9.88, 10.01], [-9.93, -1.22, 10.03], [-8.13, -3.13, 10.63], [-9.93, -4.84, 10.94], [-9.93, -7.65, 11.07], [-9.93, -11.75, 11.57], [-8.13, -5.95, 12.09], [-9.93, -2.27, 12.11], [-9.93, -9.54, 12.57], [-8.13, -0.75, 12.85], [-8.11, -8.03, 13.41], [-9.93, -4.35, 13.37], [-8.12, -10.89, 13.91], [-8.11, -2.64, 14.38], [-8.11, -5.45, 14.48], [-9.93, -7.21, 14.83], [-8.12, -9.09, 15.52], [-8.11, -0.44, 15.39], [-9.94, -10.84, 15.61], [-9.92, -2.34, 15.74], [-8.1, -4.22, 16.55], [-9.94, -5.89, 16.77], [-9.94, -8.73, 16.88], [-9.87, -0.4, 17.01], [-8.11, -6.97, 17.69], [-9.92, -3.22, 17.88], [-8.11, -1.61, 18.39], [-6.32, -8.64, 7.17], [-4.52, -7.08, 7.61], [-6.32, -3.2, 7.78], [-4.51, -9.91, 8.44], [-4.51, -1.61, 8.67], [-4.52, -4.43, 8.57], [-6.32, -6.13, 8.9], [-4.51, -7.98, 9.7], [-4.51, -11.81, 9.83], [-6.32, -9.88, 10.01], [-6.32, -1.22, 10.03], [-4.52, -3.13, 10.63], [-6.32, -4.84, 10.94], [-6.32, -7.65, 11.07], [-6.32, -11.75, 11.57], [-4.51, -5.95, 12.09], [-6.32, -2.27, 12.11], [-6.32, -9.54, 12.57], [-4.52, -0.74, 12.87], [-4.51, -8.04, 13.42], [-6.32, -4.36, 13.35], [-4.52, -10.9, 13.93], [-4.53, -2.63, 14.4], [-4.52, -5.44, 14.46], [-6.31, -7.2, 14.88], [-4.52, -9.08, 15.53], [-4.54, -0.43, 15.43], [-6.32, -10.86, 15.64], [-6.33, -2.34, 15.78], [-4.52, -4.13, 16.51], [-6.23, -5.91, 16.86], [-6.32, -8.75, 16.93], [-6.35, -0.38, 17.0], [-4.52, -7.04, 17.98], [-6.31, -3.22, 17.93], [-4.53, -1.6, 18.35], [-2.71, -8.64, 7.17], [-11.74, -7.08, 7.61], [-2.71, -3.2, 7.78], [-11.74, -9.91, 8.44], [-0.9, -1.61, 8.67], [-11.74, -4.43, 8.57], [-2.71, -6.13, 8.9], [-11.74, -7.98, 9.7], [-11.74, -11.81, 9.83], [-13.54, -9.88, 10.01], [-2.71, -1.22, 10.03], [-11.74, -3.13, 10.63], [-2.71, -4.84, 10.94], [-2.71, -7.65, 11.07], [-13.55, -11.75, 11.57], [-11.74, -5.95, 12.09], [-2.71, -2.27, 12.11], [-13.54, -9.54, 12.57], [-0.9, -0.74, 12.88], [-11.75, -8.03, 13.41], [-2.71, -4.35, 13.35], [-11.74, -10.89, 13.9], [-0.9, -2.63, 14.39], [-11.75, -5.45, 14.47], [-2.72, -7.2, 14.88], [-11.76, -9.09, 15.51], [-0.89, -0.43, 15.46], [-13.54, -10.86, 15.63], [-2.71, -2.32, 15.73], [-11.75, -4.2, 16.53], [-2.8, -5.92, 16.87], [-2.72, -8.75, 16.93], [-2.73, -0.41, 17.02], [-11.76, -6.98, 17.7], [-2.7, -3.22, 17.86], [-0.89, -1.59, 18.29], [-8.22, -9.03, 31.41], [-6.51, -6.0, 31.37], [-2.83, -5.96, 30.96], [-9.67, -7.81, 29.44], [-6.44, -8.03, 29.39], [-5.01, -5.16, 29.34], [-2.84, -3.92, 27.86], [-8.16, -6.96, 27.42], [-4.67, -7.03, 27.38], [-2.62, -6.02, 24.3], [-8.27, -9.03, 24.13], [-6.27, -5.95, 23.84], [-4.1, -4.79, 22.4], [-2.65, -2.21, 22.43], [-6.74, -8.13, 22.06], [-4.6, -6.92, 20.63], [-2.63, -3.89, 20.36], [-8.22, -6.84, 20.26], [-10.03, -5.94, 31.41], [-8.32, -2.91, 31.37], [-4.63, -2.87, 30.96], [-11.48, -4.73, 29.44], [-8.25, -4.94, 29.39], [-6.82, -2.07, 29.34], [-4.64, -0.84, 27.86], [-9.96, -3.87, 27.42], [-6.48, -3.94, 27.38], [-4.44, -2.83, 24.45], [-9.98, -6.06, 24.26], [-8.17, -2.95, 24.34], [-6.28, -2.3, 22.51], [-8.22, -10.55, 21.89], [-8.41, -5.05, 22.3], [-6.28, -3.99, 20.49], [-4.51, -0.82, 20.84], [-9.96, -3.86, 20.4], [-6.42, -12.12, 31.41], [-4.71, -9.09, 31.37], [-11.86, -9.05, 30.96], [-7.87, -10.9, 29.44], [-4.64, -11.11, 29.39], [-3.2, -8.24, 29.34], [-11.87, -7.01, 27.86], [-6.35, -10.05, 27.42], [-13.7, -10.12, 27.38], [-11.72, -9.03, 24.13], [-6.33, -11.95, 23.58], [-4.59, -8.85, 23.9], [-2.45, -7.88, 22.16], [-11.71, -4.99, 22.31], [-4.61, -10.44, 21.79], [-13.53, -9.82, 19.89], [-11.73, -6.82, 20.27], [-6.41, -9.92, 19.77], [-1.0, -2.86, 31.41], [-13.74, -12.17, 31.37], [-10.05, -12.13, 30.96], [-2.45, -1.64, 29.44], [-10.06, -1.85, 29.39], [-12.23, -11.33, 29.34], [-10.06, -10.1, 27.86], [-0.93, -0.79, 27.42], [-8.28, -0.86, 27.38], [-9.97, -12.03, 23.63], [-0.91, -2.9, 24.41], [-13.62, -11.92, 23.56], [-11.7, -10.52, 21.91], [-10.0, -7.9, 22.12], [-10.01, -2.22, 22.45], [-8.1, -0.82, 20.88], [-9.97, -9.89, 19.85], [-0.9, -0.75, 20.79]], "largest_force_eV_per_A": 0.05}, "notes_on_the_results": {"warnings": ["In the joined cell, through much of the slab of NbTe₂, some distances between neighbours have changed by about 0.4 Å beyond any strain, so it may no longer have the structure that is named."]}, "run_times": ["structure search with the learned potential PET-MAD and D3 (180 atoms): 373 s on 16 vCPUs (AMD EPYC).", "r²SCAN+rVV10 relaxation of a slab in our DFT code, 4 runs (72 to 180 atoms): 115 to 2,225 s each on 16 vCPUs (AMD EPYC, Intel Xeon).", "r²SCAN+rVV10 single point of a slab in our DFT code (180 atoms): 386 s on 60 vCPUs (Intel Xeon).", "r²SCAN+rVV10 single point of a slab in our DFT code, 2 runs (72 to 108 atoms): 159 to 367 s each on 16 vCPUs (Intel Xeon)."]}